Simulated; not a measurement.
{"formula": "BaTiO3", "space_group": "P4mm", "property": "point defect", "of": {"defect": "B on O's site", "site": ["O", "2c", 0.5, 0, 0.5222]}, "method": {"name": "DD-RSH-CAM supercell at one k-point, with the atoms relaxed from where r²SCAN left them after a search in PBEsol, and corrected for its size", "program": "VASP 6.6.1, with our DFT code for the band gap and the permittivities, and pydefect 0.10.1 for the correction", "known_error": "This sort of defect wasn't checked systematically, but donors' levels deeper than 0.1 eV were 0.4 eV from measured ones on average, and anion vacancies' 0.2 eV; those tests had no relaxation in the hybrid. This method failed a later check on impurities of many sorts, though it would have passed without the cases in Ge. It missed 6 of 24 measured levels, and we allowed at most a fifth. With each missed one put at a band edge, it was off by 19% of the gap on average, and a guess of mid-gap by 28%. That leaves out 82 more, which it hadn't settled or hadn't been run for. Of the 17 in hosts other than Ge it missed 3, and was off by 14%, against that guess's 25%."}, "notes": ["No charge more positive than +3 was calculated, though it may reach one, so a level may be missing. Each charge's spin was chosen at a k-point that splits degenerate levels, and in PBEsol unless another came close there, so a higher one may be the true one. Only the nearest neighbours are listed, so longer bonds may be left out. An element's sites are numbered in the order in which the structure lists them.", "The remaining notes are on the crystal's structure and ground state.", "The gap in r²SCAN is typically 20 to 30% too narrow, by our tests."], "caution": "Some of these results are doubtful; see the notes after them.", "structure": {"cell": {"a": 3.972, "c": 4.113}, "sites": [["Ba", "1a", 0, 0, 0], ["Ti", "1b", 0.5, 0.5, 0.4819], ["O", "1b", 0.5, 0.5, 0.0391], ["O", "2c", 0.5, 0, 0.5222]], "relaxed_in": "r²SCAN", "starting_structure": "a measured one from the Crystallography Open Database"}, "values": {"host_band_gap_eV": 4.34, "stable_charges": null, "transition_levels": [{"charges": "+3/-2", "above_valence_band_eV": null, "below_conduction_band_eV": null}, {"charges": "-2/-3", "above_valence_band_eV": 4.12, "below_conduction_band_eV": 0.22}]}, "ground_state": {"method": "r²SCAN", "program": "our DFT code", "energy_above_hull_meV_per_atom": 0, "magnetic_order": "none"}, "notes_on_the_results": {"notes": ["By its imaginary polar vibration the perfect crystal would distort at 0 K, and these numbers are for the undistorted form.", "Charges from +3 to −3 were calculated, in a supercell of 60 atoms whose images lie 9.8 Å apart. There, at one mean-value k-point, away from Γ, VASP relaxed 57 defect structures with PBEsol, and then, with r²SCAN, the best at each charge that the defect held. A relaxation stops, often at its first step in the second functional, once it is predicted to gain under 4 meV more in the first or 8 meV in the second, and that gain is counted. One that runs out of steps may have up to 50 meV left. The size correction (after Kumagai and Oba) uses a static permittivity taken as 21 to over 200 by axis. In our DFT code's perturbation theory with r²SCAN a polar vibration is imaginary, at 129i cm⁻¹, so the crystal has no static permittivity of its own, and that vibration is taken as real and very soft. Each of two sites of O had its own search through the charges. The numbers here are for the site O2, on which the defect costs least in r²SCAN, to within 0.05 eV, at a charge of +3.", "VASP then relaxed the perfect cell and seven of the defect's structures in DD-RSH-CAM, on the same lattice. The perfect cell's atoms moved by up to 0.03 Å, which gained 0.13 eV, and the defect's structures were given the same moves beforehand. The valence-band top is the perfect cell's highest level, moved by r²SCAN's step from its k-point to the true top. The gap of 4.34 eV is DD-RSH-CAM's by our DFT code on r²SCAN's structure, plus the 0.06 eV by which relaxing widened it at the cell's k-point. DD-RSH-CAM's share of exact exchange falls from 100% at short range to 18% at long range, which is the inverse of the crystal's electronic permittivity, and is half way between at 0.3 Å. Where a band edge is made of d levels whose shell isn't full, DD-RSH-CAM's gap can be far too wide: by 1 to 3 eV in the monoxides from MnO to NiO (Liu et al., 2020, J. Phys.: Condens. Matter 32, 015502). In our tests it is 0.7 eV too wide in TiO₂, whose shell is empty, and in LiCoO₂, whose cobalt has no moment, it is 6.5 eV where HSE06 gives 4.2.", "With r²SCAN, VASP also ran the states that are stable or nearly so in a larger supercell, of 130 atoms whose images lie 12.6 Å apart, but at a charge of −3, a carrier that was held in the first cell didn't stay localised there. So they all keep the first cell's energies, of which that state's is less sure than usual.", "As the Fermi level rises through the gap, the defect's charge seems to go from +3 to −2, then −3. (+3/−2) isn't settled: at a charge of +2, its electron might trap itself in so polar a crystal, and no distortion that would trap it was calculated. Whatever that state's energy, the charges +3 and +1 cross 4.02 eV above the valence-band top and 0.32 eV below the conduction-band bottom. The charge of −2 may not be stable at all, since the state at a charge of 0 may lie lower. (−2/−3) lies 4.12 eV above the valence-band top and 0.22 eV below the conduction-band bottom.", "Counting from the valence-band top, the study from r²SCAN's energies, in HSE06's gap of 3.3 eV, has (+3/+2) not settled; (+2/+1) not settled; (+1/0) not settled. Not all of that study's levels are settled.", "At a charge of −3, it has 2 Ti at 1.96 Å and 2 Ba at 2.77 to 2.81 Å, where O had 2 Ti at 1.99 Å and 2 Ba at 2.79 Å. At a charge of −2, with one unpaired electron and 43% of the atoms' spin on one B, it has 2 Ti at 2.02 Å and 4 Ba at 2.80 to 2.96 Å, where O had 2 Ti at 1.99 Å and 4 Ba at 2.78 to 2.93 Å. At a charge of +3, it has 2 O at 1.37 Å and 1 Ba at 2.67 Å, where O had 2 Ti at 1.99 Å and 2 Ba at 2.79 Å (of which 1 Ba is now 3.42 Å away and 2 Ti are now 2.24 to 2.53 Å away), and lies 0.9 Å off the site, and one O atom has moved 1.1 Å towards the defect's site.", "At a charge of +1 it can rearrange, but the best such structure that was found misses being stable by 0.02 eV where it comes nearest: it has 1 O at 1.35 Å, 1 Ti at 2.10 Å and 1 Ba at 2.80 Å, where O had 2 Ti at 1.99 Å and 2 Ba at 2.79 Å (of which 1 Ba is now 3.00 Å away and 1 Ti is now 2.35 Å away), and lies 0.4 Å off the site, and one O atom has moved 1.1 Å towards the defect's site.", "The defect's own relaxation in DD-RSH-CAM gained 0.10 eV at +3, 0.07 eV at +2, 0.09 eV at +1, 0.04 eV at 0, 0.03 eV at −1, 0.06 eV at −2 and 0.14 eV at −3.", "The following capture's numbers are only for information, and aren't settled, since one of its two states isn't counted as stable. At a charge of −2 the defect can capture a hole from the valence-band top, which frees 3.98 eV. The atoms then move, by 1.4 amu^½ Å in mass-weighted distance, and give 0.78 eV to phonons, so the emission peaks at 3.20 eV. Of that relaxation, 0.35 eV is the correction for the cell's size, mostly for the ions' polarisation beyond it. The motion and its forces are only those within the cell. By the forces that set off that motion, the phonons' mean energy is 65 meV, and so the Huang–Rhys factor is 12. That makes the band 0.53 eV wide at half its height in the cold, and 0.58 eV at 300 K. The two states' parabolas cross 3.3 eV up, which is the classical barrier to capture without light. Any error in DD-RSH-CAM's gap passes into these energies. This capture is at the level (−1/−2), 3.98 eV above the valence-band top and 0.36 eV below the conduction-band bottom. That isn't among the levels above, since the state at a charge of −1 misses being stable by 0.03 eV where it comes nearest. In that state, with two unpaired electrons and 46% of the atoms' spin on one B, it has 2 Ti at 2.11 Å and 4 Ba at 2.80 to 2.98 Å, where O had 2 Ti at 1.99 Å and 4 Ba at 2.78 to 2.93 Å.", "That near the conduction-band bottom, and at so high a charge, (−2/−3) may not lie in the gap at all, given the error of the correction for the cell's size. Not every starting structure settled in the search for a distortion that traps an electron at a charge of +1, so a lower state at a charge of 0 may have been missed.", "The levels on the other site are only for information, and are from r²SCAN's energies, counted from HSE06's valence-band top. On O1 it costs 0.26 eV more in mid-gap, and has (+3/−2) at 3.21 eV; (−2/−3) at 3.28 eV.", "These further numbers aren't settled. By DD-RSH-CAM's own states, at +3, +2, +1, 0, −1, −2 and −3, (+3/−2) lies 0.33 eV below the conduction-band bottom, (+3/+2) lies 0.12 eV inside the conduction band and (+1/0) lies 0.27 eV inside the conduction band.", "Another form of this crystal is 2 meV per atom lower, so this one may be unstable to a distortion that this supercell can't hold.", "This defect has no settled list of stable charges in HSE06 or DD-RSH-CAM, so the functionals aren't compared on those, or on whether it has donor or acceptor levels. No level has a value in two of them. These results aren't independent: each hybrid starts from r²SCAN's structures and spins and tries no other charge, and r²SCAN takes HSE06's band edges."]}, "run_times": {"this_property": ["Our DFT code, r²SCAN DFPT permittivity and Born charges with their ground state (5 atoms, 250 k-points, further k-points of its own for the field's response): 17 s on 4 vCPUs (Intel Xeon).", "Our DFT code, RPA@r²SCAN dielectric matrix at one q-point with its ground state (5 atoms, 8 k-points, 582 empty bands, 150 eV screening cutoff): 5 s on 4 vCPUs (AMD EPYC).", "Our DFT code, DD-RSH-CAM single point (5 atoms, 128 k-points): 12 s on 16 vCPUs (AMD EPYC).", "Our DFT code, r²SCAN single point (5 atoms, 128 k-points): 5 s on 4 vCPUs (AMD EPYC).", "Our DFT code, HSE06 single point (5 atoms, 128 k-points): 11 s on 16 vCPUs (AMD EPYC).", "Our DFT code, r²SCAN single point with band energies (5 atoms, 250 k-points, bands at 4 k-points): 5 s on 4 vCPUs (AMD EPYC).", "Our DFT code, r²SCAN DFPT Γ-point phonons, permittivity and Born charges with their ground state (5 atoms, 250 k-points, further k-points of its own for the field's response): 31 s on 4 vCPUs (Intel Xeon).", "pydefect, finite-size charge corrections, 80 runs: 2 to 9 s each on 4 vCPUs, summing to 3.7 min.", "Its runs, timed or not, include those on the perfect crystal, and the semilocal search for the defect's structures."]}}